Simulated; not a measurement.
{"material": "amorphous SiO₂/largely crystalline HfO₂ with an oxide layer of 75% Al and 25% B", "family": "dipole layers between amorphous silica and largely crystalline hafnia", "design": {"dopant": "Al", "codopant": "B", "share": 25}, "added_cations_1e14_per_cm2": {"Al": 5.44, "B": 1.81}, "method": "Learned potentials made this structure. NEP89 quenched the two films, and PET-MAD relaxed them, and then, with every mass set to 25 u, melted the middle of the stack at 5000 K, held it at 3200 K for 4.5 ps, cooled it to 1400 K in 9 ps and then to 100 K, and relaxed it. r²SCAN at 500 eV (PAW, Γ point, dipole correction) then relaxed it for up to 12 steps, towards 0.12 eV/Å. Atoms tagged 0 stayed where the potentials put them, and those tagged 2 moved as one body. The undoped stacks' and crystalline oxides' values were calculated beforehand in the DFT code, with the same PAW files. A threshold shift is the vacuum step of a blank, which is the same stack with a layer of HfO₂, less this stack's.", "check_against_measurements": "This method missed its check: for six elements, differences between mean shifts were 0.32 V off, where 0.25 was allowed and predicting no change gives 0.44. That supports a large change's direction, and not its size. The other quantities are unchecked. Measured with Al alone, in other stacks: +40 mV for each 10¹⁴/cm² (Suarez-Segovia et al., IEEE Electron Device Letters), and +0.12 V for 0.56 nm of its oxide (Zheng et al., IEEE Transactions on Electron Devices, 2022). No measured shift was compared for B.", "limits": "There is no silicon channel, gate metal or fixed charge, and the layer was put at the interface by hand. The potentials have no explicit long-range electrostatics. PET-MAD's energies favour large dipoles more than r²SCAN's do, so it probably exaggerates differences between layers. The slab's free faces can set its gap. The melt's height is fixed by an assumed volume for each oxide, which the added thickness mostly repeats.", "note": "This is one small glass. Its step scatters from glass to glass by 0.6 to 1.2 V, depending on the layer, so only the mean of many is a prediction. A state's shares are as the DFT code divides it among the atoms, and another division would give other shares.", "zero_of_the_shifts": "The blank only adds HfO₂ to HfO₂, which should shift nothing, yet its vacuum step lies 0.26 ± 0.05 V from that of the stack with no layer, for an unknown cause. So the zero of these shifts is unsure by about that much, and those from the blank were mostly more negative than the measured ones.", "threshold_shift_of_all_cells_V": {"mean": 0.13, "standard_error": 0.077, "cells": 128, "mean_from_the_stack_with_no_layer": 0.394}, "r2SCAN": {"vacuum_step_hafnia_less_silica_eV": -1.718, "slab_gap_eV": 4.574, "highest_filled_state_shares": {"O": 0.95, "Si": 0.01, "Hf": 0.01, "Al": 0.04, "B": 0.0}, "lowest_empty_state_shares": {"O": 0.4, "Si": 0.0, "Hf": 0.59, "Al": 0.0, "B": 0.0}, "threshold_shift_V": 0.349, "largest_force_left_eV_per_angstrom": 0.062, "dopants": {"Al": {"effective_coordination_number": 4.13, "oxygen_bond_angstrom": 1.799, "share_of_its_oxygens_on_Si": 0.36, "share_of_its_oxygens_on_Hf": 0.59}, "B": {"effective_coordination_number": 2.98, "oxygen_bond_angstrom": 1.376, "share_of_its_oxygens_on_Si": 0.17, "share_of_its_oxygens_on_Hf": 0.5}}, "Si_O_Si_bridges": 43, "oxygens_on_one_Si": 10, "O_O_bonds": 0}, "structure_from_the_learned_potentials": {"cell_angstrom": [10.5, 10.5, 28.0], "elements": "O O Si O O O O Si Si O O Si O O O Si O O Si Si Si O O Si O O O Si O O Si Si O O O O O Si Si O O O Si Si O O Si O O Si O O O O O O O O O Si O Si Si O O O O Si Si O O Si Hf O O O Hf Hf O O O Hf O Hf O Hf Hf O O Hf Hf O O O O Hf O O O O Hf Hf O Hf Hf O O O O O O O O O Hf Hf Hf Hf O O O O O Hf O O Hf O O O O Hf O O O Hf Hf O O O Hf O O O Al B O Al O O O Al O O O Al O O O O Al B Al O", "tags": "10001011101011000110110111110011001110110101000100010101111001010000100011221212111121222222212221121212211211221112122212211111111212221122122111111111111111111111", "positions_angstrom": [[9.846, 2.772, 10.308], [0.514, 7.755, 7.8], [7.578, 5.099, 5.838], [5.448, 2.96, 7.193], [10.321, 0.045, 10.858], [6.96, 9.418, 5.621], [9.45, 8.049, 11.787], [9.064, 3.79, 11.344], [2.579, 0.582, 9.174], [1.35, 4.02, 5.254], [0.712, 9.533, 13.216], [0.034, 3.964, 6.238], [1.275, 1.503, 9.266], [4.551, 9.761, 12.36], [3.249, 5.728, 5.484], [6.077, 6.374, 8.092], [7.47, 6.648, 5.265], [9.937, 6.37, 9.634], [10.253, 1.279, 9.782], [3.808, 7.034, 6.248], [5.007, 2.947, 10.76], [7.898, 4.579, 10.524], [5.039, 7.69, 5.42], [3.696, 2.466, 15.001], [1.218, 7.095, 11.505], [6.038, 2.026, 9.926], [4.213, 1.972, 11.766], [6.569, 5.349, 11.0], [6.71, 7.757, 7.525], [0.316, 5.029, 7.43], [6.48, 0.477, 9.598], [4.112, 9.39, 10.845], [4.504, 6.445, 7.622], [2.979, 3.756, 7.325], [2.805, 6.814, 14.51], [2.904, 10.445, 10.61], [9.871, 5.162, 11.919], [4.164, 3.02, 8.15], [10.189, 6.648, 11.228], [7.682, 0.358, 10.682], [4.05, 3.232, 5.002], [2.009, 6.095, 9.286], [5.555, 2.891, 5.586], [9.993, 9.596, 12.133], [9.461, 0.794, 8.432], [3.743, 1.508, 8.558], [9.966, 0.881, 6.903], [5.361, 9.811, 9.896], [0.534, 10.145, 6.59], [2.902, 4.169, 5.734], [2.411, 9.718, 8.33], [6.085, 6.188, 9.703], [6.595, 4.036, 5.074], [5.641, 4.163, 11.618], [0.008, 2.388, 6.626], [6.308, 1.092, 13.12], [6.678, 6.343, 12.293], [3.258, 5.597, 11.832], [3.619, 7.871, 10.611], [0.559, 6.25, 8.441], [9.084, 4.483, 5.673], [4.773, 0.813, 12.8], [1.488, 8.949, 7.244], [4.24, 3.77, 9.579], [8.576, 0.774, 6.093], [6.12, 1.372, 5.411], [6.996, 5.216, 7.374], [7.029, 0.372, 6.347], [2.583, 6.61, 10.76], [2.605, 8.134, 6.358], [6.599, 0.377, 7.972], [6.583, 7.89, 5.901], [10.45, 10.087, 14.963], [2.93, 8.953, 19.296], [6.497, 5.499, 22.99], [1.578, 0.251, 21.184], [4.427, 3.813, 18.873], [2.689, 8.998, 21.466], [8.257, 5.511, 19.374], [9.355, 3.75, 20.986], [8.498, 0.791, 17.024], [1.756, 2.208, 17.527], [8.154, 1.965, 19.297], [9.624, 3.658, 18.872], [4.055, 2.001, 22.955], [9.15, 6.91, 15.267], [0.102, 0.248, 22.572], [4.108, 0.252, 20.99], [9.303, 2.001, 22.946], [2.692, 2.001, 21.475], [7.939, 5.498, 21.463], [9.302, 5.504, 22.942], [6.498, 8.994, 22.991], [2.963, 1.919, 19.23], [1.246, 1.999, 22.998], [5.353, 0.245, 22.575], [4.105, 3.748, 20.991], [8.188, 9.063, 19.075], [9.09, 8.817, 15.402], [6.824, 3.746, 21.184], [4.447, 7.266, 18.895], [5.352, 7.246, 22.569], [0.294, 5.35, 19.378], [5.353, 3.747, 22.576], [7.941, 1.998, 21.468], [3.838, 1.046, 14.117], [3.002, 5.64, 19.331], [1.575, 3.749, 21.185], [5.539, 5.562, 19.189], [5.446, 9.014, 19.332], [9.352, 7.248, 20.979], [6.825, 0.247, 21.181], [0.212, 1.876, 18.913], [0.663, 0.165, 16.857], [6.966, 2.09, 17.566], [0.1, 3.749, 22.574], [4.386, 0.262, 18.939], [2.689, 5.501, 21.469], [1.244, 5.501, 22.992], [9.356, 0.253, 20.984], [3.615, 7.558, 17.045], [4.103, 7.246, 20.985], [6.498, 1.995, 22.995], [1.868, 8.883, 17.53], [5.986, 0.003, 17.366], [0.214, 8.994, 18.77], [9.541, 0.248, 18.617], [5.493, 1.991, 19.001], [2.966, 3.96, 17.549], [8.893, 6.544, 17.167], [1.434, 8.553, 15.454], [0.1, 7.248, 22.566], [6.284, 7.39, 17.502], [1.572, 7.249, 21.174], [4.055, 8.997, 22.941], [7.939, 8.998, 21.461], [7.058, 5.485, 17.789], [4.907, 9.151, 15.161], [6.823, 7.248, 21.173], [1.247, 8.996, 22.991], [9.896, 7.085, 18.905], [9.304, 8.999, 22.936], [4.053, 5.501, 22.946], [3.321, 0.012, 17.195], [4.261, 7.608, 15.352], [1.537, 7.312, 14.79], [4.924, 1.947, 16.031], [6.72, 9.009, 18.102], [0.581, 3.882, 17.437], [5.847, 3.929, 17.37], [8.991, 10.491, 13.136], [1.67, 5.237, 18.14], [2.216, 2.217, 15.599], [0.442, 6.576, 14.519], [5.135, 6.4, 14.157], [4.701, 0.14, 15.972], [3.819, 3.879, 14.253], [7.466, 6.262, 14.527], [8.492, 2.77, 12.444], [1.116, 6.909, 17.648], [3.672, 5.442, 13.5], [6.442, 6.329, 13.638], [7.834, 1.122, 12.306], [8.273, 3.747, 17.373]]}, "structure_after_r2SCAN": {"cell_angstrom": [10.5, 10.5, 28.0], "elements": "O O Si O O O O Si Si O O Si O O O Si O O Si Si Si O O Si O O O Si O O Si Si O O O O O Si Si O O O Si Si O O Si O O Si O O O O O O O O O Si O Si Si O O O O Si Si O O Si Hf O O O Hf Hf O O O Hf O Hf O Hf Hf O O Hf Hf O O O O Hf O O O O Hf Hf O Hf Hf O O O O O O O O O Hf Hf Hf Hf O O O O O Hf O O Hf O O O O Hf O O O Hf Hf O O O Hf O O O Al B O Al O O O Al O O O Al O O O O Al B Al O", "tags": "10001011101011000110110111110011001110110101000100010101111001010000100011221212111121222222212221121212211211221112122212211111111212221122122111111111111111111111", "positions_angstrom": [[9.846, 2.772, 10.281], [0.514, 7.755, 7.8], [7.578, 5.099, 5.838], [5.448, 2.96, 7.193], [10.288, 0.031, 10.792], [6.96, 9.418, 5.621], [9.404, 8.008, 11.694], [9.019, 3.754, 11.305], [2.587, 0.576, 9.177], [1.35, 4.02, 5.254], [0.667, 9.485, 13.082], [0.034, 3.964, 6.238], [1.291, 1.509, 9.27], [4.647, 9.701, 12.257], [3.249, 5.728, 5.484], [6.077, 6.374, 8.092], [7.47, 6.648, 5.265], [9.92, 6.327, 9.608], [10.266, 1.289, 9.757], [3.808, 7.034, 6.248], [5.017, 2.916, 10.753], [7.854, 4.524, 10.471], [5.039, 7.69, 5.42], [3.526, 2.321, 14.865], [1.19, 7.021, 11.481], [6.047, 1.981, 9.941], [4.214, 1.925, 11.739], [6.547, 5.314, 10.976], [6.71, 7.757, 7.525], [0.316, 5.029, 7.43], [6.447, 0.423, 9.582], [4.102, 9.34, 10.781], [4.504, 6.445, 7.622], [2.979, 3.756, 7.325], [2.725, 6.682, 14.348], [2.898, 10.418, 10.61], [9.798, 5.13, 11.896], [4.164, 3.02, 8.15], [10.156, 6.602, 11.196], [7.614, 0.255, 10.691], [4.05, 3.232, 5.002], [2.004, 6.079, 9.247], [5.555, 2.891, 5.586], [9.942, 9.553, 12.024], [9.461, 0.794, 8.432], [3.743, 1.508, 8.558], [9.966, 0.881, 6.903], [5.303, 9.763, 9.78], [0.534, 10.145, 6.59], [2.902, 4.169, 5.734], [2.411, 9.718, 8.33], [6.07, 6.183, 9.701], [6.595, 4.036, 5.074], [5.639, 4.124, 11.629], [0.008, 2.388, 6.626], [6.284, 1.072, 13.15], [6.673, 6.295, 12.277], [3.229, 5.495, 11.727], [3.584, 7.829, 10.59], [0.559, 6.25, 8.441], [9.084, 4.483, 5.673], [4.78, 0.742, 12.734], [1.488, 8.949, 7.244], [4.269, 3.758, 9.578], [8.576, 0.774, 6.093], [6.12, 1.372, 5.411], [6.996, 5.216, 7.374], [7.029, 0.372, 6.347], [2.559, 6.564, 10.722], [2.605, 8.134, 6.358], [6.599, 0.377, 7.972], [6.583, 7.89, 5.901], [10.284, 9.943, 14.799], [2.732, 8.788, 19.052], [6.271, 5.324, 22.712], [1.352, 0.076, 20.906], [4.237, 3.655, 18.597], [2.463, 8.823, 21.188], [8.045, 5.327, 19.091], [9.129, 3.574, 20.708], [8.323, 0.634, 16.736], [1.528, 2.024, 17.291], [7.935, 1.795, 19.012], [9.401, 3.498, 18.593], [3.829, 1.826, 22.676], [9.08, 6.67, 15.068], [-0.123, 0.072, 22.293], [3.882, 0.076, 20.712], [9.078, 1.825, 22.667], [2.466, 1.826, 21.197], [7.713, 5.323, 21.184], [9.076, 5.328, 22.663], [6.273, 8.819, 22.712], [2.753, 1.732, 18.958], [1.02, 1.824, 22.72], [5.128, 0.07, 22.297], [3.88, 3.573, 20.713], [7.966, 8.907, 18.806], [8.984, 8.569, 15.144], [6.599, 3.571, 20.905], [4.264, 7.09, 18.656], [5.126, 7.071, 22.29], [0.105, 5.164, 19.122], [5.127, 3.572, 22.298], [7.715, 1.823, 21.19], [3.764, 0.874, 14.008], [2.804, 5.462, 19.058], [1.35, 3.574, 20.907], [5.361, 5.398, 18.908], [5.254, 8.843, 19.057], [9.127, 7.072, 20.701], [6.599, 0.072, 20.903], [-0.008, 1.72, 18.666], [0.489, 0.017, 16.671], [6.742, 1.931, 17.267], [-0.126, 3.574, 22.296], [4.204, 0.102, 18.673], [2.463, 5.325, 21.19], [1.019, 5.326, 22.714], [9.131, 0.077, 20.705], [3.425, 7.396, 16.834], [3.877, 7.071, 20.706], [6.272, 1.82, 22.716], [1.677, 8.711, 17.31], [5.81, -0.148, 17.119], [0.003, 8.823, 18.519], [9.32, 0.084, 18.357], [5.295, 1.839, 18.744], [2.76, 3.778, 17.288], [8.736, 6.39, 16.951], [1.292, 8.397, 15.246], [-0.126, 7.073, 22.288], [6.074, 7.232, 17.194], [1.346, 7.074, 20.896], [3.83, 8.821, 22.663], [7.713, 8.822, 21.182], [6.869, 5.328, 17.477], [4.812, 8.979, 14.962], [6.597, 7.073, 20.895], [1.021, 8.82, 22.712], [9.723, 6.91, 18.67], [9.078, 8.824, 22.658], [3.828, 5.326, 22.668], [3.147, -0.185, 16.935], [4.178, 7.448, 15.213], [1.445, 7.158, 14.606], [4.722, 1.803, 15.921], [6.515, 8.84, 17.815], [0.371, 3.712, 17.169], [5.644, 3.786, 17.095], [8.941, 10.428, 13.058], [1.468, 5.055, 17.87], [2.019, 2.022, 15.358], [0.379, 6.381, 14.323], [5.052, 6.211, 14.075], [4.515, -0.022, 15.716], [3.674, 3.732, 14.129], [7.344, 5.924, 14.52], [8.45, 2.716, 12.391], [0.927, 6.734, 17.394], [3.579, 5.304, 13.399], [6.366, 6.135, 13.601], [7.782, 1.076, 12.274], [8.072, 3.58, 17.076]]}, "run_times": ["melt and quench of 2 cells with the learned potential PET-MAD, 64 runs (164 atoms): 2,180 to 7,327 s each on 4 vCPUs (AMD EPYC, Intel Xeon).", "r²SCAN relaxation, 128 runs (164 atoms): 112 to 1,046 s each on 16 vCPUs (AMD EPYC, Intel Xeon).", "HSE06 single point, 4 runs (164 atoms): 366 to 703 s each on 16 vCPUs (AMD EPYC)."]}